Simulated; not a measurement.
{"fragment": "CH3C(C)CH2", "formula": "C4H5", "face": "Ni(111)", "about": "Part of a network of reactions for the thermal atomic layer deposition of Ni on itself. The slab was cut from the crystal at rev-vdW-DF2's lattice (a = 3.497 Å), and is 6.1 Å thick, with its lowest 50% of atoms held. It's a magnet in rev-vdW-DF2, with up to 0.7 μB on an atom, and the learned potentials that proposed its structures take no spin. In rev-vdW-DF2's tests of this slab with Cl, CO and an adatom, a finer k-mesh than the energies' moved an energy of adsorption by up to 0.01 eV (0.8%), a wider cell (where the site was the same) by 0.007 eV (0.4%), and more held layers by 0.01 eV (0.6%), where the percentages are of those energies' mean size. r²SCAN+rVV10 makes the clean slab a stronger magnet than rev-vdW-DF2 does (0.81 μB an atom against 0.65), and can stand apart on it: counted from CH₄ and H₂, it puts a C atom 0.48 eV higher, against at most 0.13 on the pure metals without spin.", "method": "Plane-wave PAW DFT. rev-vdW-DF2 made the structures and vibrations, from starts that learned potentials proposed, and r²SCAN+rVV10, optB88-vdW and RPBE are single points on those structures. optB88-vdW is close kin to rev-vdW-DF2, so their agreement shows little, and RPBE has no dispersion, so it binds large fragments too weakly. A star marks what is adsorbed. Each fragment is alone in its cell on a clean face, where a film that grows is crowded and rough. Energies are electronic, with no zero-point energy unless they say so. The slab is Ni64, with its lowest 32 atoms held, in a cell of 0.85 nm² by 22.5 Å, with a dipole correction. Its k-mesh is 2×2 shifted for structures and 3×3 shifted for energies, which are extrapolated from a Gaussian smearing of 0.2 eV. Each energy had a search for lower electronic states. rev-vdW-DF2's also tested for a magnet, and the other methods have spin only where it found one. Free molecules and solids were relaxed in rev-vdW-DF2 too, in cells and meshes of their own, and each method has one cutoff for them and the slab. Atoms count as bonded within 1.22 times the sum of their covalent radii plus 0.1 Å, and hollows of different stacking aren't told apart. Wavenumbers are with the slab held still, so by the reduced mass the stretch of a bond to one of its atoms is too low, by up to about half where that atom is much the lighter.", "search": "The learned potential PET-MAD relaxed 112 starts, which were made by docking it at random sites. It then tried 64 changes to the lowest. Another learned potential relaxed 144 more starts. DFT relaxed 5 of the proposed structures.", "known_errors": ["Against 9 binding energies of H, O and small molecules on Ru, Rh and Ir, derived from measurements, the mean absolute error was 0.33 eV (29% of the mean size) in rev-vdW-DF2, 0.49 (43%) in r²SCAN+rVV10, 0.33 (29%) in optB88-vdW and 0.29 (25%) in RPBE. In rev-vdW-DF2, all of them were too strong. RPBE's error is mostly that of NH₃ and two alkanes, which it binds too weakly or not at all. In rev-vdW-DF2, 7 differences between them of over 0.2 eV (0.61 on average) were 25% off, and 100% had the right sign. So rev-vdW-DF2 missed our pass mark (0.2 eV and 25%, with differences under 50% off and 85% right in sign). Trends between faces are barely tested. No measured case had a halogen, a precursor or a large ligand, or was on Mo or a compound.", "A random 75 early fragments were searched again, about three times as hard and from another seed. In rev-vdW-DF2 that found a state over 0.1 eV lower (3% of a mean formation energy) in 6 of them, by at most 0.8 eV. The larger ones among them had had about 50 to 65 starts on PET-MAD, where later ones have 112."], "formation_energy_eV": {"reaction": "4 CH4(g) → CH3C(C)CH2* + 5.5 H2(g)", "rev-vdW-DF2": 3.47, "r²SCAN+rVV10": 3.88, "optB88-vdW": 3.56, "RPBE": 5.02, "range": "1.55 eV, 39% of their mean size (0.41 eV without RPBE)", "signs": "agree"}, "in_rev-vdW-DF2": {"bonded": "C to 3 Ni; C to 1 Ni; C to 2 Ni", "bonds_to_the_slab_Å": {"C1–Ni(s)": [1.83, 1.83, 1.94], "C2–Ni(s)": [2.03], "C3–Ni(s)": [2.14, 2.21]}, "own_bonds_Å": {"C1–C2": 1.42, "C2–C3": 1.46, "C3–H4": 1.13, "C3–H5": 1.1, "C2–C6": 1.5, "C6–H7": 1.1, "C6–H8": 1.1, "C6–H9": 1.1}, "bader_charge_e": -0.55, "bader_charges_e": {"C1": -0.44, "C2": -0.05, "C3": -0.24, "H4": 0.04, "H5": 0.05, "C6": 0.03, "H7": 0.02, "H8": 0.03, "H9": 0.02}, "work_function_eV": {"clean": 5.33, "with_it": 4.54}, "d_band_centre_of_the_bonded_atoms_when_clean_eV": -1.46, "moment_of_the_cell_μB": {"clean": 41.45, "with_it": 39.61}, "largest_move_of_a_slab_atom_Å": 0.12, "wavenumbers_cm-1": "119 131 166 191 275 287 401 486 517 573 641 842 936 983 998 1040 1198 1303 1345 1353 1422 1424 2602 2926 2973 2985 3021", "poses_and_their_eV_above_it_on_the_structures_mesh": [["C to 3 Ni; C to 1 Ni; C to 2 Ni", 0.0], ["C to 3 Ni; C to 1 Ni (×2)", 0.04], ["C to 3 Ni; C to 1 Ni; C to 2 Ni", 0.08], ["C to 3 Ni; C to 1 Ni (×2)", 0.09]], "structure_Å": "C1 0.00 0.00 1.22; C2 -0.94 0.66 2.04; C3 -1.08 2.10 1.78; H4 -0.11 2.68 1.90; H5 -1.89 2.60 2.32; C6 -1.77 -0.02 3.09; H7 -1.34 0.18 4.09; H8 -1.79 -1.11 2.93; H9 -2.80 0.36 3.09; Ni(s) -1.38 0.73 0.06; Ni(s) -0.04 -1.46 0.11; Ni(s) 1.23 0.69 0.04; Ni(s) -0.07 2.89 0.06"}, "run_times": ["a search for a fragment's poses with the learned potential PET-MAD (73 atoms): 324 s on 16 vCPUs (AMD EPYC).", "relaxations with a learned potential, and not DFT (73 atoms): 12 s on one shared H100.", "rev-vdW-DF2 relaxation of a slab, 6 runs (64 to 73 atoms): 78 to 470 s each on 16 vCPUs (AMD EPYC, Intel Xeon).", "rev-vdW-DF2 single point on a slab, with a search for lower electronic states, 4 runs (64 to 73 atoms): 145 to 555 s each on 16 vCPUs (AMD EPYC, Intel Xeon).", "r²SCAN+rVV10 single point on a slab, with a search for lower electronic states, 2 runs (64 to 73 atoms): 550 to 787 s each on 16 vCPUs (Intel Xeon).", "optB88-vdW single point on a slab, with a search for lower electronic states, 2 runs (64 to 73 atoms): 158 to 202 s each on 16 vCPUs (AMD EPYC, Intel Xeon).", "RPBE single point on a slab, with a search for lower electronic states, 2 runs (64 to 73 atoms): 316 to 546 s each on 16 vCPUs (Intel Xeon).", "rev-vdW-DF2 force constants of an adsorbate by finite differences in the DFT code, 2 runs (73 atoms): 539 to 1,583 s each on 16 vCPUs (Intel Xeon)."]}